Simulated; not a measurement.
{"formula": "CuCrRuO6", "space_group": "Cc", "property": "magnetic ordering temperature, exchange couplings and magnons", "method": {"name": "r²SCAN linear response, with a classical Monte Carlo", "program": "The DFT code and UppASD 6.0.2", "known_error": "On insulators it came within a fifth of the measured ordering temperature for 10 of 16 in our first test, but within a quarter for only 3 of 11 in a second, where it gave 0.5 to 5 times the measured one."}, "notes": ["These values belong to the calculated collinear order, which may well not be the real one, and another order would have others.", "The spins are turned slightly, with all the electrons free to relax, and the energy is mapped on E = −Σ J e·e over pairs of unit vectors, so a positive J favours parallel spins.", "The response is on a k-mesh of 500 points, with 192 empty bands and a smearing of 0.1 eV.", "The response leaves out the U with which the crystal was relaxed.", "The Curie–Weiss temperature is much rougher than an ordering temperature, and can have the wrong sign where couplings compete.", "An element's sites are numbered as they come in the structure.", "The remaining notes are on the crystal's structure and ground state.", "A non-collinear magnetic order, of which none was calculated, may be lower.", "r²SCAN+U can choose the wrong magnetic order, or give one to a crystal that really has none.", "Where Cu is beyond divalent, the gap and the moments can be false: r²SCAN with a U gave both to LaCuO₃, whose films are paramagnetic metals (Wang et al., arXiv:2504.07369, 2025).", "With a U, an order of the d orbitals can distort a crystal far more than it really does."], "caution": "Some of these results are doubtful; see the notes after them.", "structure": {"cell": {"a": 5.12, "b": 8.263, "c": 8.803, "beta": 94.01}, "sites": [["Cu", "4a", 0, 0.0029, 0], ["Cr", "4a", 0.0006, 0.3229, 0.739], ["Ru", "4a", 0.0041, 0.3312, 0.2583], ["O", "4a", 0.1272, 0.4979, 0.6373], ["O", "4a", 0.1536, 0.17, 0.6329], ["O", "4a", 0.1654, 0.1794, 0.1284], ["O", "4a", 0.3413, 0.3205, 0.3726], ["O", "4a", 0.3422, 0.3292, 0.8664], ["O", "4a", 0.3756, 0.0018, 0.3643]], "relaxed_in": "r²SCAN+U (U = 3 eV on Cu and 1 eV on Cr)", "starting_structure": "a calculated one from the Alexandria database"}, "values": {"neel_temperature_K": null}, "ground_state": {"method": "r²SCAN+U", "program": "dft", "energy_above_hull_meV_per_atom": 120, "magnetic_order": "antiferromagnetic"}, "notes_on_the_results": {"notes": ["Since this calculation closes the gap, none of the figures below is given as a value.", "In this calculation it is a metal, although the ground state has a gap, so what follows are a metal's couplings and may be far from the insulator's. Its spins are Cr 1.50 μB, within atomic spheres. The moments on Cu (0.61 μB), Ru (0.82 μB), O2 (0.17 μB), O6 (0.21 μB) and O1 (0.18 μB) count as induced, and not as spins.", "The chief couplings in meV, each with the first atom's number of such neighbours and how their spins lie: Cr–Cr +8.3 (2 at 4.86 Å, parallel), +4.3 (2 at 4.86 Å, parallel), −1.5 (2 at 5.08 Å, opposed), −6.9 (2 at 5.12 Å, parallel), −15.7 (2 at 5.29 Å, opposed), −4.7 (2 at 8.26 Å, parallel), −3.1 (2 at 8.61 Å, opposed). They are chosen by strength, number and nearness, and the strongest left out is Cr–Cr +2.7 (2 at 12.02 Å, opposed).", "All of one atom's couplings add up to: Cr +38.3 meV. In such a sum each counts as positive where it favours this order. The model fades them out between 7 and 14 Å, and each sum is of the faded ones, though the chief couplings are given whole. In the model, parallel spins lie 34 meV per spin above this order, with the structure held.", "Cooled in UppASD, the model ends in a spiral or canted state, 14 meV per spin below this order. That gain is 42.7% of the cooled state's energy. In that state the Cr–Cr pairs at 4.86 Å that are parallel in this order have a mean cosine of +0.01, and the Cr–Cr pairs at 5.12 Å that are parallel in this order have a mean cosine of −0.98.", "In a classical Monte Carlo (UppASD) the cooled state orders at 179 K, against 260 K in mean field. That state isn't the collinear order that was calculated. Couplings from small turns may not hold so far from the calculated order, so they suggest only that turning some spins would lower it. The Curie–Weiss temperature is −116 K.", "The remaining notes are on the crystal's structure and ground state.", "The crystal's relaxation began in space group P-31c with 18 atoms in the primitive cell, and didn't keep that symmetry.", "Against the structure on which the magnetic orders were first compared, the lowest one's relaxation shifts atoms by up to 0.10 Å.", "The crystal has moments on Ru, which has no U, and in our tests on such compounds so narrow a gap in r²SCAN+U was typically a seventh of HSE06's.", "The ground state leaves out spin–orbit coupling, which is strong on Ru, and can change or remove the moments, and with them the order and any gap."]}, "run_times": {"this_property": ["r²SCAN single point (18 atoms, 75 k-points, spin-polarised, light settings): 25 s on 16 vCPUs (Intel Xeon).", "r²SCAN single point with exchange couplings (18 atoms, 500 k-points, spin-polarised): 88 min on 32 vCPUs (AMD EPYC).", "UppASD, classical Heisenberg Monte Carlo temperature scan with the model's ground state (2 spins and 128 couplings per cell, supercells of some thousands of spins): 37 s on 16 vCPUs (Intel Xeon).", "Together these used 47 vCPU-hours."]}}